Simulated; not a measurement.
{"formula": "C5H3Ag2N3O5", "space_group": "P2_1/c", "property": "spin–orbit splittings at the band edges", "method": {"name": "r²SCAN with spin–orbit coupling", "program": "dft", "known_error": "In our tests on 11 semiconductors with no atom heavier than tellurium, r²SCAN's split-off energies were typically 5% under the measured ones (in Carrier and Wei, arXiv:cond-mat/0403409), while its gaps are usually too narrow, and its spin splittings have had only one test against measurement (Sakano et al., arXiv:1205.3005)."}, "notes": ["The bands, and so the gap, were made self-consistent with spin–orbit coupling, with no atom moved.", "The crystal has an inversion, which with time reversal keeps every level twofold, so no band's spins are split.", "Coordinates of k are in the reciprocal axes of the conventional cell.", "The remaining notes are on the crystal's structure and ground state.", "r²SCAN+rVV10 puts Cu's and Ag's filled d levels too high, so such a compound's gap is typically 0.6 to 1.1 eV too narrow, and can close."], "caution": "The crystal's structure or ground state is in some doubt; see the notes after the results.", "values": {"r²SCAN_gap_without_the_coupling_eV": 1.79, "r²SCAN_gap_with_the_coupling_eV": 1.76, "valence_top_at": "near k = (0, 0.42, 0)", "conduction_bottom_at": "near k = (0, 0.42, 0)", "valence_spin_splitting_meV": 0, "valence_spin_splitting_coefficient_α_eV_Å": 0, "conduction_spin_splitting_meV": 0, "conduction_spin_splitting_coefficient_α_eV_Å": 0}, "structure": {"cell": {"a": 9.006, "b": 5.807, "c": 14.67, "beta": 93.72}, "sites": [["Ag", "4e", 0.1385, 0.1675, 0.1861], ["Ag", "4e", 0.2558, 0.4959, 0.3196], ["C", "4e", 0.0152, 0.6702, 0.1325], ["C", "4e", 0.134, 0.612, 0.0686], ["C", "4e", 0.1688, 0.7278, 0.503], ["C", "4e", 0.3037, 0.1352, 0.5134], ["C", "4e", 0.3314, 0.5222, 0.9447], ["O", "4e", 0.0198, 0.0239, 0.3101], ["O", "4e", 0.0416, 0.1322, 0.8786], ["O", "4e", 0.3051, 0.6517, 0.7282], ["O", "4e", 0.457, 0.1291, 0.738], ["O", "4e", 0.4574, 0.6067, 0.6202], ["N", "4e", 0.2033, 0.0919, 0.5744], ["N", "4e", 0.2646, 0.7271, 0.9401], ["N", "4e", 0.4352, 0.6293, 0.7024], ["H", "4e", 0.1153, 0.5613, 0.5002], ["H", "4e", 0.3625, 0.2019, 0.0191], ["H", "4e", 0.4084, 0.0171, 0.393]], "relaxed_in": "r²SCAN+rVV10", "starting_structure": "a measured one from the Crystallography Open Database"}, "ground_state": {"method": "r²SCAN+rVV10", "program": "dft", "energy_above_hull_meV_per_atom": 451, "magnetic_order": "none"}, "notes_on_the_results": {"notes": ["Without the coupling, neither edge is a threefold level that lies clear of the other bands, so no split-off energy is given.", "The remaining notes are on the crystal's structure and ground state.", "Its volume ends 5% smaller than in the measured structure from which it began."]}, "run_times": {"this_property": ["r²SCAN single point, 2 runs (72 atoms): 13 s (12 k-points) and 17 s (60 k-points) on 16 vCPUs (AMD EPYC).", "r²SCAN single point with band energies, 3 runs (72 atoms, 12 k-points): from 15 s (bands at 8 k-points) to 29 s (bands at 43 k-points) on 16 vCPUs (AMD EPYC), summing to 72 s.", "r²SCAN+SOC single point with band energies (72 atoms, 12 k-points, with a search for the band edges over many further k-points): 44 s on 16 vCPUs (AMD EPYC).", "Together these used 39 vCPU-minutes."]}}